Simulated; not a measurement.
{"property": "core-level binding energies and their shifts (XPS)", "surface": "bare Si₀.₅Ge₀.₅(100), with buckled dimers (p(2×2))", "species": "C2H4 (ethylene), adsorbed whole. 1 of its C is bonded to 1 Ge of the surface; 1 of its C is bonded to 1 Si of the surface.", "structure_from": "r²SCAN+rVV10 in our DFT code relaxed it, after a search with a learned potential. It's the lowest structure found in which the adsorbate stays whole, and its reactions, which may lead lower, weren't searched for. In that functional it lies at -1.81 eV from the clean slab and the free adsorbate.", "series": ["Core levels after adsorption of C2H4 on the bare (100) faces of group IV, changing the crystal", "Core levels after adsorption of C2H4 on Si₀.₅Ge₀.₅(100), changing how the surface is ended"], "slab": "The slab was cut from the bulk crystal, with 7 atomic layers and an H-capped back. The lowest 2 layers and their H are held. Here its cell has 28 Si, 28 Ge, 20 H and 2 C in all, on 1.22 nm², which makes 0.82 of the added species per nm². The alloy is one random arrangement, with each layer half Ge and every dimer Si–Ge, whereas Ge gathers at a real face.", "definition": "A binding energy is the energy that takes one electron out of that atom's core shell, with the other electrons relaxed and the nuclei held, as in the main line of an X-ray photoelectron spectrum (XPS). It counts from the clean face's vacuum level, with the substrate's own lines held where they are on the clean face, as spectra are aligned in practice. A measured spectrum counts from the sample's Fermi level, and so lies several eV lower, so it's the distances between the lines here, the substrate's included, that compare with one. A shift is this line less the other, so that a positive one is a higher binding energy. Its initial-state part is the change in the depth of the shell's Kohn–Sham level without a hole, and its final-state part is the rest, which is negative where the hole is better screened. Satellites, multiplets and vibrations are left out.", "method": "Plane-wave PAW DFT in VASP 6.6.1, in r²SCAN, HSE06 and PBEsol, all on that one structure, with a cutoff of 450 eV, real-space projectors, Gaussian smearing of 0.05 eV, a shifted 2×2 mesh, and the Coulomb kernel cut off across the vacuum. The PAW files are Si_GW, Ge_d, H and C. Each energy is the difference of two self-consistent total energies, with and without the hole (ΔSCF). The hole is spherical and has no spin, and the rest of the core is frozen. The runs have no spin. The electron leaves the slab. Our own classical correction turns the thin slab, with a hole in every cell, into a thick solid with one hole. It treats the hole as a charge in a layered dielectric (after Komsa and Pasquarello, Phys. Rev. Lett. 110, 095505, 2013), whose permittivity is the slab's own answer to a field in r²SCAN. With a hole the bands' fillings are held, with few or no empty bands, so VASP's warnings of too few bands and of their order are expected. The energy is minimised until a step gains under 3 meV, or for at most 16 steps (twice, if those still gain over 30), in PBEsol from the ground state's orbitals, and then in each other functional from the last one's. That aims at the state which grows out of the ground state, though where the hole pulls an empty level down, electrons can drift into it. Ge's 3d shell is in the valence, so a hole in its 3p shell stands in for one in 3d. HSE06 took one point of that mesh, plus r²SCAN's change from there to the whole mesh. Charges are Bader's, from critic2, and count the hole's own. They're only a rough guide to a shift, since a hole makes its atom's basin swell, and the border between two atoms of one element moves easily. So a species' gain of Bader electrons overstates what the hole draws from the slab, most of all where its atom is bonded to the surface. A bond here is a distance within about 0.4 Å of the sum of two covalent radii.", "scale": "The calculation gives only differences, so each functional is made to match one measured line of each element, which no shift depends on: C 1s at 290.84 eV in CH4 gas (as given by Wang and Chong, 2025); Si 2p3/2 at 107.1 eV in SiH4 gas (our estimate from the 107.3 eV that Ozaki et al., 2016 give for Si 2p, which we take for the doublet's centre); Ge 3d5/2 at 36.85 eV in GeH4 gas (our estimate from the unresolved doublet's 36.9 eV in Perry and Jolly, 1973, on a later calibration).", "known_errors": "Our lab check was on bare and ended faces of Si, Ge, diamond and SiC, small organic molecules on Si and Ge, and bare III–V faces. r²SCAN missed 31 measured shifts between two lines of one element in one sample by 0.12 eV on average, or 25% of their mean size (HSE06 by 0.12 eV and PBEsol by 0.14 eV), and by 0.6 at most, and had the right sign in 24 of the 25 of 0.2 eV or more. It missed 6 distances between lines of unlike elements by 0.17 eV on average, or 0.06% (HSE06 by 0.16 eV and PBEsol by 0.24 eV), and by 0.3 at most. In a change of those from one species or surface to another it missed by 0.23 eV, or 25% of the changes' mean size. That met our own marks. On the molecules by which we chose the PAW files, r²SCAN's shifts differed on average from those of all-electron PySCF, whose whole core relaxes, by 0.05 eV for C (1%; 10 molecules; 0.03 eV in the final-state part alone), 0.18 eV for Si (7%; 6 molecules; 0.11 eV in the final-state part alone) and 0.04 eV for Ge (1%; 5 molecules; 0.10 eV in the final-state part alone). In tests on a few insulators and semiconductors, a line moved by 0.03 eV on average and 0.16 at most with the holes twice as far apart, at the same coverage (21 holes, in PBEsol); by 0.03 eV on average and 0.10 at most with a thicker slab (9 holes, in PBEsol); by 0.01 eV on average and 0.08 at most with a finer k-mesh (15 holes, in PBEsol); by 0.03 eV on average and 0.13 at most with a cutoff of 600 eV and exact projectors (9 holes, in r²SCAN). Between our thin slabs of one compound, the distance of the substrate's own lines from each other varies by up to about 0.4 eV (0.7 in SrTiO₃). No shift of a surface species from a free molecule was checked against measurements, and such a one also has the error of the face's vacuum level. The lines are for this coverage, and include the field of the species in the other cells. In three PBEsol tests outside metals, a quarter of the coverage moved a line by 0.14 to 0.37 eV, or 14 to 27% of the species' change to the vacuum level. A line also depends on its structure: bonds 0.02 Å shorter moved one molecule's Hf 4f by 0.22 eV.", "substrate": {"about": "Its own lines are of a hole on one atom near the clean slab's middle, which is only 4 Å under its outermost atoms, moved by their initial-state shifts to the mean of that element's atoms there.", "binding_energy_eV": {"Si 2p3/2": {"r²SCAN": 104.21, "HSE06": 104.23, "PBEsol": 104.29}, "Ge 3d5/2": {"r²SCAN": 33.92, "HSE06": 33.94, "PBEsol": 33.93}}, "standard_deviation_of_those_atoms'_levels_in_r²SCAN_eV": {"Si": 0.13, "Ge": 0.08}, "electronic_permittivity_in_the_slab's_middle_in_r²SCAN": 13.7, "change_of_the_vacuum_level_from_the_clean_face's_in_r²SCAN_eV": -0.33}, "lines": [{"line": "C 1s", "atom": "C1", "which_is": "C in C2H4, bonded to 2 H and C, and to Si of the surface", "atoms_like_it_with_itself": 1, "bond_lengths_ang": {"H": [1.09, 1.09], "C": [1.55], "surface Si": [1.94]}, "height_over_the_clean_face's_outermost_heavy_atom_ang": 1.4, "binding_energy_eV": {"r²SCAN": 288.74, "HSE06": 288.73, "PBEsol": 288.8}, "shifts": [{"from": "free C2H4's C bonded to 2 H and C", "eV": {"r²SCAN": -2.09, "HSE06": -2.12, "PBEsol": -2.13}, "initial-state_part_in_r²SCAN_eV": 0.59, "final-state_part_in_r²SCAN_eV": -2.68}], "in_r²SCAN": {"bader_charge_without_and_with_the_hole_e": [-0.62, -1.32], "species'_gain_of_bader_electrons_with_the_hole": 0.43, "correction_for_the_hole's_images_already_included_eV": 2.51}}, {"line": "C 1s", "atom": "C2", "which_is": "C in C2H4, bonded to 2 H and C, and to Ge of the surface", "atoms_like_it_with_itself": 1, "bond_lengths_ang": {"H": [1.09, 1.09], "C": [1.55], "surface Ge": [2.02]}, "height_over_the_clean_face's_outermost_heavy_atom_ang": 1.5, "binding_energy_eV": {"r²SCAN": 288.78, "HSE06": 288.78, "PBEsol": 288.83}, "shifts": [{"from": "free C2H4's C bonded to 2 H and C", "eV": {"r²SCAN": -2.05, "HSE06": -2.07, "PBEsol": -2.09}, "initial-state_part_in_r²SCAN_eV": 0.88, "final-state_part_in_r²SCAN_eV": -2.93}], "in_r²SCAN": {"bader_charge_without_and_with_the_hole_e": [-0.31, -1.13], "species'_gain_of_bader_electrons_with_the_hole": 0.58, "correction_for_the_hole's_images_already_included_eV": 2.51}}, {"line": "Si 2p3/2", "atom": "Si3", "which_is": "surface Si bonded to Si and 2 Ge, and to C of the species", "atoms_like_it_with_itself": 1, "bond_lengths_ang": {"Si": [2.36], "Ge": [2.4, 2.41], "species C": [1.94]}, "height_over_the_clean_face's_outermost_heavy_atom_ang": -0.5, "binding_energy_eV": {"r²SCAN": 103.97, "HSE06": 103.99, "PBEsol": 104.08}, "shifts": [{"from": "the substrate's own line", "eV": {"r²SCAN": -0.23, "HSE06": -0.23, "PBEsol": -0.21}, "initial-state_part_in_r²SCAN_eV": -0.36, "final-state_part_in_r²SCAN_eV": 0.13}], "in_r²SCAN": {"bader_charge_without_and_with_the_hole_e": [0.76, -0.36], "correction_for_the_hole's_images_already_included_eV": 2.25}}, {"line": "Ge 3d5/2", "atom": "Ge4", "which_is": "surface Ge bonded to Si and 2 Ge, and to C of the species", "atoms_like_it_with_itself": 1, "bond_lengths_ang": {"Si": [2.41], "Ge": [2.44, 2.45], "species C": [2.02]}, "height_over_the_clean_face's_outermost_heavy_atom_ang": -0.5, "binding_energy_eV": {"r²SCAN": 33.89, "HSE06": 33.93, "PBEsol": 33.91}, "shifts": [{"from": "the substrate's own line", "eV": {"r²SCAN": -0.03, "HSE06": -0.01, "PBEsol": -0.01}, "initial-state_part_in_r²SCAN_eV": -0.09, "final-state_part_in_r²SCAN_eV": 0.06}], "in_r²SCAN": {"bader_charge_without_and_with_the_hole_e": [0.23, -0.17], "correction_for_the_hole's_images_already_included_eV": 2.25}}], "agreement_of_the_functionals": {"shifts_whose_sign_they_agree_on": 3, "shifts_whose_sign_they_disagree_on": 0, "other_shifts_within_0.1_eV_of_zero_in_one_or_more": 1, "their_mean_span": "0.03 eV, or 3% of the shifts' mean size"}, "clean_face's_top_atoms'_binding_energies_in_r²SCAN_eV": ["Ge bonded to Si and 2 Ge, 0.0 Å deep: 33.40", "Si bonded to 3 Ge, 0.9 Å deep: 104.36", "Ge bonded to 2 Si and Ge, 0.0 Å deep: 33.38", "Ge bonded to 3 Si, 0.1 Å deep: 33.32", "Si bonded to Si and 2 Ge, 0.9 Å deep: 104.31", "Si bonded to 2 Si and Ge, 0.9 Å deep: 104.28", "Ge bonded to Si and 3 Ge, 1.5 Å deep: 33.81", "Si bonded to Si and 3 Ge, 1.6 Å deep: 104.17"], "structure": {"about": "In Å, with z along the outward normal. The atoms with lines are numbered, and the rest of the species and the slab's nearest atoms follow.", "cell_ang": [[11.067, 0.0, 0.0], [0.0, 11.067, 0.0], [0.0, 0.0, 22.0]], "atoms": ["C1 0.00 0.00 0.00", "C2 1.19 -0.99 0.10", "Si3 -0.28 0.24 -1.90", "Ge4 1.45 -1.43 -1.85", "H -0.91 -0.42 0.44", "H 0.20 0.95 0.51", "H 2.09 -0.52 0.48", "H 0.97 -1.87 0.70", "Si 0.74 2.04 -3.04", "Ge -2.15 -0.86 -2.92", "Ge 0.62 -3.45 -2.94", "Ge 3.41 -0.62 -3.10", "Si 1.96 0.70 -4.55", "Ge -0.79 -2.09 -4.53", "Ge 2.38 3.01 -1.44"]}, "run_times": ["the ground state of a slab in VASP, in PBEsol and then r²SCAN, with its answer to a field (78 atoms): 830 s on 16 vCPUs (Intel Xeon).", "the ground state of a slab in VASP, in PBEsol and then r²SCAN and then HSE06 (78 atoms): 1,270 s on 16 vCPUs (AMD EPYC).", "a core hole of a slab in VASP, in PBEsol and then r²SCAN, 4 runs (78 atoms): 328 to 546 s each on 16 vCPUs (AMD EPYC).", "a core hole of a slab in VASP, in PBEsol and then r²SCAN and then HSE06, 4 runs (78 atoms): 559 to 1,307 s each on 16 vCPUs (AMD EPYC, Intel Xeon)."]}